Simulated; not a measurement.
{"formula": "KNbO3", "space_group": "R3m", "property": "effective masses", "method": {"name": "r²SCAN without spin–orbit coupling or phonons, as the bare bands' conductivity masses, averaged over each edge's carriers at 300 K", "program": "The DFT code and BoltzTraP2 26.3.1", "known_error": "In our tests against HSE06 with spin–orbit coupling, r²SCAN's mean masses were 8% off for the electrons of 12 semiconductors and 13% off for the holes of nine, which were mostly too light."}, "notes": ["A carrier's mass is the harmonic mean over directions.", "The distance to the next band is the least at one k-point, among the states within 0.1 eV of the edge.", "Coordinates of k are in the reciprocal axes of the conventional cell.", "The remaining notes are on the crystal's structure and ground state.", "The gap in r²SCAN is typically 20 to 30% too narrow, by our tests."], "structure": {"cell": {"a": 5.68, "c": 6.985}, "sites": [["K", "3a", 0, 0, 0], ["Nb", "3a", 0, 0, 0.4877], ["O", "9b", 0.1656, 0.8344, 0.3499]], "relaxed_in": "r²SCAN", "starting_structure": "a calculated one from the Materials Project"}, "values": {"electron_mass_mₑ": 1.0, "electron_masses_by_direction_mₑ": {"in the ab plane": 1.1, "along c": 0.91}, "electron_density_of_states_mass_mₑ": 2.4, "effective_density_of_conduction_states_at_300_K_per_cm3": 9.3e+19, "conduction_bottom_at": "Γ", "distance_to_the_next_conduction_band_eV": 0.0, "hole_mass_mₑ": 2.0, "hole_masses_by_direction_mₑ": {"in the ab plane": 2.0, "along c": 2.0}, "hole_density_of_states_mass_mₑ": 5.5, "effective_density_of_valence_states_at_300_K_per_cm3": 3.3e+20, "valence_top_at": "zone-boundary point k = (0, 0, 1.5)", "distance_to_the_next_valence_band_eV": 0.02}, "ground_state": {"method": "r²SCAN", "program": "dft", "energy_above_hull_meV_per_atom": 0, "magnetic_order": "none"}, "notes_on_the_results": {"notes": ["Two bands meet at the conduction bottom."]}, "run_times": {"this_property": ["r²SCAN single point with band energies, 5 runs (5 atoms, 128 k-points): from 8 s (bands at 98 k-points) to 15 s (bands at 290 k-points) on 4 vCPUs (AMD EPYC), summing to 58 s.", "BoltzTraP2, band interpolation and Boltzmann transport (5 atoms, 6 bands, 603 irreducible k-points): 10 s on 4 vCPUs (AMD EPYC).", "Together these used 4.5 vCPU-minutes."]}}